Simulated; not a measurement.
{"formula": "Ti3Rh4Ga", "space_group": "Pmma", "property": "plasma frequency and Fermi velocity", "method": {"name": "r²SCAN", "program": "The DFT code and BoltzTraP2 26.3.1", "known_error": "In our tests on 28 metals, its plasma frequencies missed the measured ones by 13% in the median and were mostly too high, most of all in the magnets Fe and FeSn, at 1.7 and 2.6 times the measured."}, "notes": ["BoltzTraP2 interpolated the bands from 1034 irreducible k-points. The sums over the Fermi surface are at 300 K, without spin–orbit coupling. The plasma frequency is Drude's, unscreened. All electrons are taken to have one mean free path λ, which isn't calculated. Correlations that make electrons heavier are left out."], "values": {"plasma_frequency_eV": 3.2, "rms_fermi_velocity_1e5_m_per_s": 2.77, "resistivity_times_mean_free_path_1e-16_ohm_m2": 14.0, "lowest_plasma_frequency_eV": 1.99, "highest_plasma_frequency_eV": 3.8, "resistivity_times_mean_free_path_along_best_axis_1e-16_ohm_m2": 10.2, "resistivity_times_mean_free_path_along_worst_axis_1e-16_ohm_m2": 29.6}, "structure": {"cell": {"a": 8.852, "b": 5.848, "c": 4.462}, "sites": [["Ti", "2a", 0, 0, 0], ["Ti", "2e", 0.25, 0, 0.4636], ["Ti", "2f", 0.25, 0.5, 0.4459], ["Rh", "4h", 0, 0.247, 0.5], ["Rh", "4k", 0.25, 0.25, 0.9466], ["Ga", "2b", 0, 0.5, 0]], "relaxed_in": "r²SCAN", "starting_structure": "a calculated one from the Alexandria database"}, "ground_state": {"method": "r²SCAN", "program": "dft", "energy_above_hull_meV_per_atom": 47, "magnetic_order": "none"}, "notes_on_the_results": {"notes": ["The plasma frequency is 3.80 eV along a, 3.52 along c and 1.99 along b, with a root mean square of 3.20. On their own k-mesh, these sums have 0.74 states per eV and atom at the Fermi level.", "The resistivity times λ is 10.2 × 10⁻¹⁶ Ω m² along a, 12.2 along c and 29.6 along b, with a harmonic mean of 14.0."]}, "run_times": {"this_property": ["r²SCAN single point with band energies, 8 runs (16 atoms, 210 k-points): from 10 s (bands at 69 k-points) to 56 s (bands at 320 k-points) on 16 vCPUs, summing to 4.0 min.", "BoltzTraP2, band interpolation and Boltzmann transport, 4 runs (16 atoms, 11 bands): from 5 s (69 irreducible k-points) to 7 s (1,034 irreducible k-points) on 4 vCPUs (Intel Xeon), summing to 24 s.", "Together these used 66 vCPU-minutes."]}}